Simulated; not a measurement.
{"material": "amorphous Ta₇₃Si₂₇ oxide", "nominal_atomic_percent": {"O": 70.28, "Si": 8.02, "Ta": 21.69}, "how_its_cells_were_made": "The learned potential PET-MAD-S 1.6 cooled 6 melts of about 101 atoms (starting temperature 4300 to 4500 K) at 96 to 99 K/ps, with its pressure corrected to DFT's, to 45% of their starting temperature, and then to 300 K in a few ps. VASP, in r²SCAN+rVV10 without spin, then relaxed each glass's atoms and volume at 0 K. Springs kept the hot anions from pairing. So fast a quench leaves more disorder than a real glass has, and the composition may really crystallise or unmix.", "cells": 6, "density": {"method": "The volume that VASP's r²SCAN+rVV10 gave after the learned potential's quench.", "known_error": "It was 4% from the measured density (root mean square) in 45 oxide glasses and dense films.", "g_per_cm3": 5.88}, "thermal_conductivity": {"method": "Calculated by the harmonic theory of Allen and Feldman, in r²SCAN+rVV10 without spin, by our plane-wave PAW DFT code. That relaxed each cell's atoms again at its volume, to 0.003 eV/Å, and found its force constants by perturbation theory, at 500 eV and Γ. They were interpolated to 4×4×4 wavevectors, with the long-ranged forces of the Born charges. A mode's diffusivity sums its couplings to the others by the heat flux, and we gave that sum's delta function a Gaussian's standard deviation of 1.1 to 1.2 meV, which is four spacings of the lower half of the modes. The modes have Bose–Einstein statistics, and the structure is frozen at every temperature. Anharmonicity, the long free paths of sound waves, any electrons' heat and a film's interfaces are left out.", "known_error": "It usually reads low, and it failed its check on films. For about 55 bulk oxide glasses at room temperature, it gave a median 0.8 of the measured value, and 0.65 to 1.1 for eight in ten. About a quarter of those were measured as diffusivities, which we multiplied by our own heat capacities. For 19 oxide and nitride films the median was 0.8 too, but that range was 0.5 to 1.6, and it predicted the changes between one laboratory's films no better than assuming none. In–Zn and In–Ga–Zn oxides read 0.45 to 0.75, and no oxide of Hf or Zr could be checked. Other temperatures are nearly unchecked, and the cold values can be much lower still, as Si₃N₄'s was at 100 K.", "numerical_tests": "In tests on three to fourteen oxide cells each, other k-points, a higher cutoff or HSE06 moved the value at 300 K by under 2%. Twice the atoms moved Al₂O₃'s by 2%, and SiO₂'s by −1 ± 8%. VASP's force constants, with our own sum, agreed within 3% in two cells.", "cautions": ["Some of these results are doubtful; see the notes after them."], "at_300_k_w_per_m_k": 0.587, "its_standard_error_over_the_cells": 0.008, "by_cell_at_300_k_w_per_m_k": {"1": 0.591, "2": 0.566, "3": 0.579, "4": 0.623, "5": 0.588, "6": 0.574}, "thermal_diffusivity_at_300_k_mm2_per_s": 0.302, "by_temperature_w_per_m_k": {"100 K": 0.323, "150 K": 0.422, "200 K": 0.492, "250 K": 0.546, "300 K": 0.587, "400 K": 0.645, "500 K": 0.681, "600 K": 0.704}, "notes_on_the_results": {"cautions": ["In cell 1, some interpolated modes away from Γ are imaginary, and are left out."]}}, "minimum_thermal_conductivity": {"method": "Cahill and Pohl's formula, for comparison, with the speeds of sound from Voigt's averages of VASP's r²SCAN+rVV10 elastic constants. For those a learned potential proposed how the ions follow a strain.", "known_error": "For about 75 oxides and nitrides, the value at 300 K was a median 1.0 times the measured one, and 0.7 to 1.6 for eight in ten. Such cells' Young's moduli average about a fifth under the measured ones, so the speeds are probably a tenth low.", "longitudinal_and_transverse_speeds_km_per_s": [3.73, 2.2], "at_300_k_w_per_m_k": 0.7, "at_high_temperature_w_per_m_k": 0.75}, "thermodynamics": {"method": "Our harmonic sums over the same r²SCAN+rVV10 modes of our DFT code, at constant volume.", "known_error": "They weren't checked against measurements. They leave out anharmonicity, expansion, the glass transition and the configurational entropy.", "heat_capacity_j_per_g_k": {"100 K": 0.141, "150 K": 0.207, "200 K": 0.258, "250 K": 0.299, "300 K": 0.33, "400 K": 0.375, "500 K": 0.402, "600 K": 0.42}, "vibrational_entropy_at_300_k_j_per_k_and_mole_of_atoms": 19.1, "zero_point_energy_mev_per_atom": 79.6}, "vibrations": {"method": "Our sums over the same harmonic r²SCAN+rVV10 modes and Allen–Feldman diffusivities of our DFT code, with the cells pooled. A participation ratio is 1 where all atoms share a mode's energy equally.", "known_error": "They weren't checked against measurements. In four cells of various glasses, VASP's wavenumbers agreed within about 5 cm⁻¹ (root mean square). So small a cell describes the lowest band poorly, and overstates a localised mode's participation ratio.", "columns": ["per cent of the modes", "their mean diffusivity in mm²/s", "per cent of the conductivity at 300 K", "their mean participation ratio at Γ", "per cent of the infrared intensity at Γ, by the Born charges of every cell"], "by_wavenumber_per_cm": {"0 to 100": [10.6, 0.545, 27.2, 0.25, 0.5], "100 to 200": [16.0, 0.347, 25.1, 0.36, 2.9], "200 to 300": [14.9, 0.282, 17.6, 0.38, 7.7], "300 to 400": [13.9, 0.25, 13.1, 0.35, 10.3], "400 to 500": [10.3, 0.153, 5.2, 0.24, 6.8], "500 to 600": [7.1, 0.103, 2.0, 0.14, 10.0], "600 to 700": [7.3, 0.183, 3.0, 0.15, 22.6], "700 to 800": [4.9, 0.31, 2.7, 0.18, 13.9], "800 to 900": [4.6, 0.34, 2.1, 0.2, 10.8], "900 to 1000": [4.6, 0.226, 1.1, 0.16, 6.7], "1000 to 1100": [4.4, 0.187, 0.7, 0.12, 5.8], "1100 to 1200": [1.1, 0.158, 0.1, 0.06, 1.8], "1200 to 1300": [0.1, 0.047, 0.0, 0.02, 0.1]}}, "dielectric_response": {"method": "Perturbation theory in r²SCAN+rVV10 by our DFT code, on a shifted 2×2×2 mesh, with the ions' part from the harmonic modes at Γ. One soft mode can dominate that part in a cell, so these are medians over every cell.", "known_error": "These weren't themselves checked against measurements. In 356 oxide cells both constants were a median 2% above those of a method in VASP, whose static constant erred by about 25% against measured oxides. That one was 1.6 to 1.8 times too high for five of nine films with much La or Zr, and only 0.4 to 0.6 of the four highest measured constants, those of Nb₂O₅, SrTa₂O₆, LaLuO₃ and a bismuth borate.", "electronic_dielectric_constant": 3.53, "static_dielectric_constant": 12.7, "mean_born_charges_e": {"O": -2.24, "Si": 3.88, "Ta": 5.8}}, "run_times": ["r²SCAN+rVV10 relaxation, perturbation theory with a field and Allen–Feldman sums in our DFT code, 6 runs (101 atoms): 557 to 708 s each on 16 vCPUs (AMD EPYC)."]}